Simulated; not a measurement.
{"material": "amorphous SiO₂/largely crystalline HfO₂ with an oxide layer of 50% B and 50% Dy", "family": "dipole layers between amorphous silica and largely crystalline hafnia", "design": {"dopant": "B", "codopant": "Dy", "share": 50}, "added_cations_1e14_per_cm2": {"B": 3.63, "Dy": 3.63}, "method": "Learned potentials made this structure. NEP89 quenched the two films, and PET-MAD relaxed them, and then, with every mass set to 25 u, melted the middle of the stack at 5000 K, held it at 3200 K for 4.5 ps, cooled it to 1400 K in 9 ps and then to 100 K, and relaxed it. r²SCAN in our DFT code at 500 eV (PAW, Γ point, dipole correction) then relaxed it for up to 12 steps, towards 0.12 eV/Å. Atoms tagged 0 stayed where the potentials put them, and those tagged 2 moved as one body. The undoped stacks' and crystalline oxides' values were calculated beforehand in our DFT code, with the same PAW files. A threshold shift is the vacuum step of a blank, which is the same stack with a layer of HfO₂, less this stack's. The learned potential is poor for open 4f shells, so it melted Y in place of Dy, and only the DFT relaxation tells the two apart. There Dy is trivalent, with its 4f electrons held in the core, so their levels are left out of the gap.", "check_against_measurements": "This method missed its check: for six elements, differences between mean shifts were 0.32 V off, where 0.25 was allowed and predicting no change gives 0.44. That supports a large change's direction, and not its size. The other quantities are unchecked. No measured shift was compared for B. Measured with Dy alone, in other stacks: about −0.25 V from a 1 nm cap, of which an unknown share reached the interface (Van Elshocht et al., Journal of Vacuum Science and Technology B 27, 209, 2009).", "limits": "There is no silicon channel, gate metal or fixed charge, and the layer was put at the interface by hand. The potentials have no explicit long-range electrostatics. PET-MAD's energies favour large dipoles more than r²SCAN's do, so it probably exaggerates differences between layers. The slab's free faces can set its gap. The melt's height is fixed by an assumed volume for each oxide, which the added thickness mostly repeats.", "note": "This is one small glass. Its step scatters from glass to glass by 0.6 to 1.2 V, depending on the layer, so only the mean of many is a prediction. A state's shares are as our DFT code divides it among the atoms, and another division would give other shares.", "caution": "Some of these results are doubtful; see the notes after them.", "zero_of_the_shifts": "The blank only adds HfO₂ to HfO₂, which should shift nothing, yet its vacuum step lies 0.26 ± 0.05 V from that of the stack with no layer, for an unknown cause. So the zero of these shifts is unsure by about that much, and those from the blank were mostly more negative than the measured ones.", "threshold_shift_of_all_cells_V": {"mean": -0.361, "standard_error": 0.077, "cells": 128, "mean_from_the_stack_with_no_layer": -0.097}, "r2SCAN": {"vacuum_step_hafnia_less_silica_eV": -1.125, "slab_gap_eV": 4.208, "highest_filled_state_shares": {"O": 0.96, "Si": 0.0, "Hf": 0.04, "B": 0.0, "Dy": 0.0}, "lowest_empty_state_shares": {"O": 0.46, "Si": 0.0, "Hf": 0.54, "B": 0.0, "Dy": 0.0}, "threshold_shift_V": -0.297, "largest_force_left_eV_per_angstrom": 0.293, "dopants": {"B": {"effective_coordination_number": 2.93, "oxygen_bond_angstrom": 1.369, "share_of_its_oxygens_on_Si": 0.67, "share_of_its_oxygens_on_Hf": 0.25}, "Dy": {"effective_coordination_number": 4.7, "oxygen_bond_angstrom": 2.234, "share_of_its_oxygens_on_Si": 0.38, "share_of_its_oxygens_on_Hf": 0.56}}, "Si_O_Si_bridges": 40, "oxygens_on_one_Si": 16, "O_O_bonds": 0}, "structure_from_the_learned_potentials": {"cell_angstrom": [10.5, 10.5, 29.0], "elements": "O O Si O O O O O O Si Si O Si Si Si O O O Si O O O Si O O O Si Si O O Si O O O Si O Si O O Si O O O O O Si O Si O Si Si O O Si Si Si O O O O O Si O O O O Si Si O O O O Hf Hf O Hf O O Hf O Hf O O Hf Hf O Hf O Hf O O O O O O Hf O O O O O Hf O Hf O O Hf Hf O O Hf O O O O O O O O O Hf O O O O Hf O O Hf Hf Hf O O Hf O Hf Hf O O O O O Hf O O O B B O O O B Dy O Dy O Dy O O O B O O Dy", "tags": "10000100011111010100010000011110100100011101110110011100100100010010101011121212111122212122221111112211112121212221212212112212111122222222112211111111111111111111", "positions_angstrom": [[5.62, 4.485, 10.231], [2.27, 1.735, 8.396], [4.449, 5.534, 6.198], [8.019, 7.15, 5.205], [8.524, 3.012, 6.43], [8.111, 4.66, 10.57], [5.318, 6.712, 5.457], [0.569, 9.319, 8.646], [6.514, 10.289, 7.696], [3.057, 0.821, 9.513], [0.952, 7.279, 12.286], [5.808, 8.914, 9.772], [10.061, 5.117, 13.926], [2.048, 1.366, 12.434], [6.81, 8.898, 8.513], [8.157, 9.056, 12.968], [5.598, 1.404, 5.833], [8.332, 9.02, 9.128], [6.651, 0.181, 6.098], [6.735, 7.722, 7.403], [9.37, 0.597, 7.849], [3.092, 2.5, 12.965], [8.494, 4.187, 7.542], [1.124, 5.967, 8.321], [9.398, 8.479, 6.896], [2.342, 7.92, 7.174], [1.857, 1.486, 6.808], [9.474, 3.837, 10.165], [4.62, 0.905, 10.014], [9.563, 9.431, 14.805], [7.372, 0.057, 13.035], [7.057, 4.287, 8.243], [4.021, 4.452, 13.937], [2.818, 5.676, 6.104], [5.484, 4.293, 8.588], [9.473, 3.742, 13.275], [4.62, 2.615, 6.33], [8.17, 0.663, 5.661], [8.886, 5.684, 7.126], [3.89, 8.45, 12.92], [8.877, 6.169, 14.047], [5.005, 7.31, 12.976], [1.88, 10.378, 6.576], [2.541, 7.594, 12.58], [0.324, 4.624, 10.502], [1.34, 5.763, 9.926], [4.791, 5.529, 7.793], [1.625, 9.544, 16.878], [4.27, 9.491, 11.763], [1.972, 9.331, 7.809], [1.638, 6.504, 6.854], [8.489, 1.234, 13.115], [0.563, 1.752, 12.859], [9.577, 2.292, 12.583], [9.27, 1.555, 6.526], [6.573, 7.714, 5.783], [0.826, 7.132, 10.685], [0.367, 1.914, 6.249], [4.869, 4.063, 5.598], [6.613, 0.194, 11.598], [4.868, 2.918, 7.932], [9.285, 6.987, 6.244], [3.149, 9.836, 8.801], [4.573, 3.38, 17.734], [9.59, 3.572, 8.57], [6.321, 9.27, 5.311], [5.354, 10.143, 10.76], [9.541, 9.507, 8.152], [2.185, 1.105, 10.852], [3.066, 2.214, 6.011], [2.83, 5.419, 10.38], [0.346, 6.641, 5.853], [4.984, 4.406, 19.614], [8.25, 4.682, 19.577], [10.087, 0.512, 20.144], [3.12, 0.693, 22.257], [7.866, 0.241, 17.263], [8.37, 9.785, 21.779], [4.828, 9.829, 19.59], [6.619, 7.38, 23.792], [0.885, 6.068, 16.706], [9.674, 3.247, 19.572], [1.142, 5.224, 18.444], [4.431, 4.619, 16.125], [10.12, 5.941, 22.269], [3.116, 4.567, 23.742], [8.373, 3.276, 23.365], [0.189, 9.921, 17.536], [4.871, 8.528, 23.363], [8.016, 8.195, 18.482], [1.371, 7.057, 21.976], [4.869, 1.811, 21.972], [4.87, 7.059, 21.974], [3.118, 9.817, 23.725], [8.0, 5.404, 17.776], [9.026, 8.055, 20.117], [9.911, 7.318, 16.687], [1.417, 2.188, 18.444], [5.176, 8.34, 18.114], [9.652, 6.136, 20.18], [10.118, 7.379, 23.791], [3.12, 5.94, 22.269], [3.209, 0.62, 20.127], [1.167, 3.719, 19.661], [6.595, 0.261, 20.183], [6.377, 0.099, 14.274], [6.619, 5.943, 22.266], [3.373, 1.87, 18.369], [10.124, 2.126, 23.785], [5.048, 5.776, 18.028], [8.37, 8.531, 23.364], [3.26, 3.25, 19.886], [8.375, 4.535, 21.786], [1.374, 1.811, 21.967], [1.366, 9.782, 21.778], [6.024, 5.811, 15.658], [6.622, 9.823, 23.735], [7.134, 8.241, 15.948], [4.875, 9.784, 21.779], [10.125, 4.569, 23.743], [1.304, 10.09, 19.601], [3.12, 2.123, 23.792], [6.599, 5.839, 20.181], [2.961, 5.811, 16.524], [4.866, 4.533, 21.786], [4.869, 3.276, 23.367], [0.308, 4.799, 15.326], [6.62, 4.57, 23.737], [3.449, 7.093, 18.466], [6.714, 6.811, 17.418], [9.012, 9.069, 16.672], [3.434, 5.873, 20.053], [8.369, 7.06, 21.974], [10.122, 0.692, 22.259], [6.62, 2.129, 23.788], [1.37, 8.526, 23.363], [6.62, 0.694, 22.26], [3.122, 7.377, 23.795], [10.119, 9.821, 23.734], [8.371, 1.81, 21.972], [3.106, 8.608, 19.704], [6.788, 3.235, 19.515], [1.373, 3.275, 23.365], [1.37, 4.531, 21.784], [5.007, 0.629, 18.053], [2.331, 10.46, 13.159], [9.441, 8.954, 13.562], [6.839, 4.816, 11.015], [9.389, 2.448, 10.977], [2.572, 10.411, 17.833], [2.006, 7.978, 17.107], [3.553, 3.149, 14.108], [5.983, 10.163, 16.326], [0.726, 5.848, 13.009], [8.171, 1.403, 19.186], [0.325, 8.402, 19.692], [6.965, 6.897, 13.97], [10.485, 8.438, 12.842], [3.667, 2.712, 15.381], [1.744, 10.11, 15.384], [2.587, 9.932, 14.368], [6.495, 5.342, 12.193], [3.703, 9.111, 14.432], [4.223, 5.448, 11.983]]}, "structure_after_r2SCAN": {"cell_angstrom": [10.5, 10.5, 29.0], "elements": "O O Si O O O O O O Si Si O Si Si Si O O O Si O O O Si O O O Si Si O O Si O O O Si O Si O O Si O O O O O Si O Si O Si Si O O Si Si Si O O O O O Si O O O O Si Si O O O O Hf Hf O Hf O O Hf O Hf O O Hf Hf O Hf O Hf O O O O O O Hf O O O O O Hf O Hf O O Hf Hf O O Hf O O O O O O O O O Hf O O O O Hf O O Hf Hf Hf O O Hf O Hf Hf O O O O O Hf O O O B B O O O B Dy O Dy O Dy O O O B O O Dy", "tags": "10000100011111010100010000011110100100011101110110011100100100010010101011121212111122212122221111112211112121212221212212112212111122222222112211111111111111111111", "positions_angstrom": [[5.569, 4.439, 10.227], [2.27, 1.735, 8.396], [4.449, 5.534, 6.198], [8.019, 7.15, 5.205], [8.524, 3.012, 6.43], [8.029, 4.463, 10.628], [5.318, 6.712, 5.457], [0.569, 9.319, 8.646], [6.514, 10.289, 7.696], [3.054, 0.808, 9.52], [1.081, 7.24, 12.268], [5.801, 8.906, 9.759], [10.171, 5.041, 13.807], [2.062, 1.361, 12.445], [6.81, 8.898, 8.513], [8.395, 9.149, 12.728], [5.598, 1.404, 5.833], [8.331, 9.019, 9.123], [6.651, 0.181, 6.098], [6.735, 7.722, 7.403], [9.37, 0.597, 7.849], [2.886, 2.746, 12.783], [8.494, 4.187, 7.542], [1.124, 5.967, 8.321], [9.398, 8.479, 6.896], [2.342, 7.92, 7.174], [1.857, 1.486, 6.808], [9.446, 3.773, 10.176], [4.614, 0.896, 10.034], [9.483, 9.065, 14.807], [7.451, -0.013, 12.99], [7.057, 4.287, 8.243], [3.859, 4.492, 14.02], [2.818, 5.676, 6.104], [5.484, 4.293, 8.588], [9.645, 3.666, 13.125], [4.62, 2.615, 6.33], [8.17, 0.663, 5.661], [8.886, 5.684, 7.126], [4.054, 8.322, 12.888], [8.956, 6.062, 13.891], [5.156, 7.171, 12.888], [1.88, 10.378, 6.576], [2.692, 7.484, 12.55], [0.212, 4.686, 10.505], [1.326, 5.722, 9.917], [4.791, 5.529, 7.793], [1.598, 9.072, 16.708], [4.296, 9.41, 11.745], [1.972, 9.331, 7.809], [1.638, 6.504, 6.854], [8.42, 1.294, 13.112], [0.523, 1.452, 12.86], [9.623, 2.178, 12.529], [9.27, 1.555, 6.526], [6.573, 7.714, 5.783], [0.936, 7.131, 10.667], [0.367, 1.914, 6.249], [4.869, 4.063, 5.598], [6.602, 0.183, 11.604], [4.868, 2.918, 7.932], [9.285, 6.987, 6.244], [3.149, 9.836, 8.801], [4.464, 2.861, 17.653], [9.59, 3.572, 8.57], [6.321, 9.27, 5.311], [5.356, 10.126, 10.762], [9.541, 9.507, 8.152], [2.188, 1.012, 10.877], [3.066, 2.214, 6.011], [2.789, 5.258, 10.348], [0.346, 6.641, 5.853], [4.913, 3.874, 19.559], [8.2, 4.166, 19.547], [9.911, -0.169, 20.097], [3.022, 0.134, 22.206], [7.793, -0.249, 17.247], [8.271, 9.225, 21.727], [4.778, 9.317, 19.554], [6.52, 6.82, 23.741], [0.772, 5.621, 16.805], [9.546, 2.645, 19.622], [0.873, 4.408, 18.343], [4.361, 4.235, 16.161], [10.021, 5.381, 22.217], [3.017, 4.007, 23.691], [8.275, 2.717, 23.314], [0.186, 9.484, 17.398], [4.773, 7.968, 23.312], [7.97, 7.736, 18.514], [1.273, 6.497, 21.925], [4.77, 1.252, 21.921], [4.772, 6.5, 21.923], [3.019, 9.258, 23.674], [7.974, 4.892, 17.745], [9.048, 7.627, 20.096], [9.773, 6.844, 16.716], [1.297, 1.337, 18.704], [5.155, 7.821, 18.138], [9.58, 5.64, 20.142], [10.02, 6.82, 23.74], [3.022, 5.38, 22.218], [3.176, 0.091, 20.067], [1.043, 3.056, 19.694], [6.512, -0.255, 20.159], [6.512, -0.158, 14.271], [6.52, 5.384, 22.214], [3.316, 1.322, 18.334], [10.025, 1.567, 23.734], [5.04, 5.268, 18.007], [8.272, 7.971, 23.312], [3.167, 2.735, 19.81], [8.276, 3.976, 21.734], [1.276, 1.251, 21.915], [1.267, 9.223, 21.727], [6.028, 5.337, 15.684], [6.524, 9.263, 23.684], [7.061, 7.789, 15.945], [4.777, 9.224, 21.728], [10.026, 4.009, 23.692], [1.239, 9.637, 19.465], [3.021, 1.564, 23.741], [6.522, 5.299, 20.131], [2.862, 5.322, 16.746], [4.767, 3.973, 21.735], [4.771, 2.716, 23.316], [0.373, 4.612, 15.199], [6.522, 4.01, 23.686], [3.427, 6.622, 18.432], [6.713, 6.336, 17.462], [8.967, 8.631, 16.643], [3.343, 5.375, 19.979], [8.27, 6.5, 21.923], [10.023, 0.132, 22.208], [6.521, 1.57, 23.737], [1.272, 7.967, 23.312], [6.521, 0.134, 22.209], [3.024, 6.817, 23.743], [10.021, 9.261, 23.682], [8.273, 1.251, 21.921], [3.002, 8.164, 19.592], [6.696, 2.736, 19.452], [1.274, 2.716, 23.313], [1.272, 3.972, 21.732], [4.976, 0.152, 18.033], [2.699, 10.72, 13.364], [9.524, 8.85, 13.481], [6.756, 4.576, 11.083], [9.5, 2.342, 10.915], [2.602, 9.928, 17.614], [1.925, 7.501, 16.992], [3.372, 3.19, 14.017], [5.96, 9.727, 16.248], [0.867, 5.796, 12.965], [8.071, 0.877, 19.172], [0.306, 7.886, 19.48], [6.92, 6.395, 14.041], [10.676, 8.416, 12.856], [3.502, 2.536, 15.182], [1.695, 9.613, 15.192], [2.718, 9.819, 14.345], [6.382, 4.901, 12.329], [3.858, 8.995, 14.386], [4.117, 5.307, 12.008]]}, "notes_on_the_results": {"known_limit": "Where our DFT code holds a lanthanide's 4f shell in the core, it uses pslibrary's PAW files with an added f projector. That projector was set by agreement with VASP, so a repeat in VASP isn't wholly independent. "}, "run_times": ["melt and quench of 2 cells with the learned potential PET-MAD, 64 runs (164 atoms): 2,063 to 5,415 s each on 4 vCPUs (AMD EPYC, Intel Xeon).", "r²SCAN relaxation in our DFT code, 128 runs (164 atoms): 121 to 945 s each on 16 vCPUs (AMD EPYC, Intel Xeon).", "HSE06 single point in our DFT code, 4 runs (164 atoms): 488 to 1,310 s each on 16 vCPUs (AMD EPYC, Intel Xeon)."]}